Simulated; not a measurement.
{"formula": "In3AlSb4", "space_group": "I-42m", "property": "band gap under pressure", "method": {"name": "r²SCAN+rVV10, from cells of slightly less and more volume with the shape and atoms relaxed, at 0 K", "program": "dft", "known_error": "In our tests of r²SCAN on nine mostly stiff crystals without moments, the gap's dE/d ln V was on average 1.0 eV from the measured one and its dE/dP 7 meV per GPa, though a soft crystal's error per GPa can be many times that."}, "notes": ["The slopes leave out spin–orbit coupling, which can change them.", "The remaining notes are on the crystal's structure and ground state.", "Without spin–orbit coupling, a narrow gap in r²SCAN+rVV10 of a compound of Sb, Te, Hg or Tl can be too wide as well as too narrow.", "With spin–orbit coupling a gap in r²SCAN+rVV10 is usually too narrow, so it needn't be nearer the real one than the gap without."], "values": {"gap_slope_with_pressure_meV_per_GPa": 134, "gap_slope_with_log_volume_eV": -6.58, "least_direct_gap_slope_with_log_volume_eV": -6.58, "hydrostatic_bulk_modulus_GPa": 48.9}, "structure": {"cell": {"a": 6.425, "c": 12.845}, "sites": [["In", "2a", 0, 0, 0], ["In", "4d", 0, 0.5, 0.25], ["Al", "2b", 0, 0, 0.5], ["Sb", "8i", 0.2395, 0.2395, 0.3792]], "relaxed_in": "r²SCAN+rVV10", "starting_structure": "a guess, made by putting other elements into another crystal's structure, and relaxing or resizing it with learned potentials"}, "ground_state": {"method": "r²SCAN+rVV10", "program": "dft", "energy_above_hull_meV_per_atom": 1, "band_gap_eV": 0.59, "band_gap_with_spin_orbit_eV": 0.37, "magnetic_order": "none"}, "notes_on_the_results": {"notes": ["With 2% less and more volume (steps of 0.02 in ln V), and the shape and atoms relaxed, the pressure changes by +1.02 and −0.93 GPa, which is a bulk modulus of 48.9 GPa. Each 1% of volume changes a by 0.34% and c by 0.33%.", "The r²SCAN+rVV10 gap changes by +132 meV when squeezed and by −131 meV when stretched, so dE/d ln V is −6.58 eV and dE/dP is 134.4 meV per GPa.", "The gap stays direct, so the least direct gap has nearly the same slope."]}, "run_times": {"this_property": ["r²SCAN+rVV10 relaxation in a fixed cell, 5 runs (8 atoms, 147 k-points): from 7 s (1 step) to 10 s (2 steps) on 16 vCPUs (AMD EPYC), summing to 42 s.", "r²SCAN+rVV10 single point with band energies, 3 runs (8 atoms, 5×5×5 k-mesh, bands at 31 k-points): 20 to 21 s each on 4 vCPUs (AMD EPYC), summing to 61 s.", "Together these used 15 vCPU-minutes."]}}